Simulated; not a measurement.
{"formula": "C14H12N2O2", "space_group": "Pc", "property": "band gap", "method": {"name": "HSE06, without phonons or spin–orbit coupling, but for the values that name the coupling", "program": "dft", "known_error": ""}, "notes": ["Coordinates of k are in the reciprocal axes of the conventional cell."], "values": {"band_gap_eV": 2.94, "gap_type": "indirect", "valence_top_at": "zone-boundary point k = (0.5, 0.5, 0)", "conduction_bottom_at": "Γ", "least_direct_gap_eV": 3.2, "least_direct_gap_at": "zone-boundary point k = (0, 0.5, 0)", "band_gap_with_spin_orbit_eV": 2.94}, "structure": {"cell": {"a": 7.354, "b": 3.858, "c": 20.517, "beta": 105.45}, "sites": [["C", "2a", 0, 0.0834, 0], ["C", "2a", 0.0406, 0.0217, 0.4403], ["C", "2a", 0.1373, 0.2799, 0.0486], ["C", "2a", 0.2099, 0.357, 0.7138], ["C", "2a", 0.2424, 0.4299, 0.6512], ["C", "2a", 0.3498, 0.1902, 0.7624], ["C", "2a", 0.5151, 0.0964, 0.7462], ["C", "2a", 0.5314, 0.1687, 0.6816], ["C", "2a", 0.5203, 0.3293, 0.4753], ["C", "2a", 0.6971, 0.2108, 0.4634], ["C", "2a", 0.7446, 0.3093, 0.4043], ["C", "2a", 0.8246, 0.009, 0.512], ["C", "2a", 0.9142, 0.2169, 0.3915], ["C", "2a", 0.9658, 0.3303, 0.3288], ["H", "2a", 0.1043, 0.4548, 0.3422], ["H", "2a", 0.0782, 0.438, 0.7232], ["H", "2a", 0.1751, -0.0562, 0.4326], ["H", "2a", 0.2714, 0.3356, 0.0376], ["H", "2a", 0.332, 0.1354, 0.8122], ["H", "2a", 0.4917, 0.2433, 0.5229], ["H", "2a", 0.6274, 0.0361, 0.2824], ["H", "2a", 0.6556, 0.0896, 0.6661], ["H", "2a", 0.6436, 0.5298, 0.8688], ["H", "2a", 0.975, 0.1098, 0.2962], ["H", "2a", 0.8966, 0.2294, 0.095], ["H", "2a", 0.8619, 0.4885, 0.7993], ["O", "2a", 0.4088, 0.4805, 0.9363], ["O", "2a", 0.7826, 0.0906, 0.0682], ["N", "2a", 0.1034, 0.3848, 0.1042], ["N", "2a", 0.3991, 0.3328, 0.6349]], "relaxed_in": "r²SCAN+rVV10", "starting_structure": "a measured one from the Crystallography Open Database"}, "ground_state": {"method": "r²SCAN+rVV10", "program": "dft", "energy_above_hull_meV_per_atom": 219, "band_gap_eV": 2.27, "magnetic_order": "none"}, "notes_on_the_results": {"notes": ["Spin–orbit coupling doesn't change the gap in r²SCAN on this structure, and so is taken not to change HSE06's.", "The remaining notes are on the crystal's structure and ground state.", "Its volume ends 8% smaller and its cell's b ends 10% shorter than in the measured structure from which it began. The calculation leaves out thermal and zero-point expansion."]}, "run_times": {"this_property": ["HSE06 single point with band energies (60 atoms, 18 k-points, bands at 7 k-points): 54 s on 32 vCPUs (Intel Xeon).", "r²SCAN single point, 2 runs (60 atoms): 5 s (18 k-points) and 12 s (80 k-points) on 16 vCPUs (AMD EPYC).", "r²SCAN single point with band energies, 2 runs (60 atoms, 18 k-points): 13 s (bands at 54 k-points) and 26 s (bands at 36 k-points) on 16 vCPUs.", "r²SCAN+SOC single point with band energies (60 atoms, 18 k-points, with a search for the band edges over many further k-points): 2.3 min on 16 vCPUs (Intel Xeon).", "Together these used 81 vCPU-minutes.", "Of these, the runs added for a study of the band edges with spin–orbit coupling (methods run: r²SCAN, r²SCAN+SOC) used 52 vCPU-minutes.", "A calculation may also rest on runs that weren't added for it."]}}